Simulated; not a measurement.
{"formula": "Rh2O3", "space_group": "R-3c", "property": "the gap and the moments in a hybrid functional", "method": {"name": "a hybrid functional, starting from the crystal as relaxed in r²SCAN", "program": "dft", "settings": {"hybrid": "r2SCANh"}, "run_in": "r²SCANh", "as_run": ["The DFT code calculated the crystal as relaxed in r²SCAN, with no atom moved, in r²SCANh, which has 10% exact exchange at every range, with the rest of exchange and correlation from r²SCAN."], "in_general": "Bands and any moments are made self-consistent in the hybrid from the ground state's magnetic order, with atoms held and without spin–orbit coupling. The less a crystal screens, the more exact exchange it needs. In our tests against 125 nonmagnetic solids' measured gaps, HSE06 was mostly nearer where PBE0 gave under 5 eV, which averaged 0.5 too wide. PBE0 was nearer above. Beyond 6.5 eV both fell short. The DFT code gives the levels and the moments, and our own scripts find the band edges among them."}, "notes": ["The DFT code calculated the crystal as relaxed in r²SCAN, with no atom moved, in r²SCANh, which has 10% exact exchange at every range, with the rest of exchange and correlation from r²SCAN."], "values": {"band_gap_by_r²SCANh_in_eV": 2.0}, "structure": {"cell": {"a": 5.139, "c": 13.879}, "sites": [["Rh", "12c", 0, 0, 0.151], ["O", "18e", 0.2998, 0, 0.25]], "relaxed_in": "r²SCAN", "starting_structure": "a calculated one from the Materials Project"}, "notes_on_the_results": {"notes": ["Band gap (r²SCANh): 2.00 eV, indirect, from Γ to the zone-boundary point k = (0, 0.5, 1). The least direct gap is 2.19 eV, at a point near k = (0, 0.22, 0.27). r²SCAN's own gap is 0.98 eV, and its least direct gap is 1.20 eV. Here k is in the reciprocal axes of the conventional cell."]}, "run_times": {"this_calculation": ["r²SCANh single point (10 atoms, 196 k-points): 13 s on 16 vCPUs (AMD EPYC).", "r²SCANh single point with band energies (10 atoms, 196 k-points, bands at 2 k-points): 70 s on 16 vCPUs (Intel Xeon).", "Together these used 22 vCPU-minutes."]}}